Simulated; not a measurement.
{"formula": "Fr2NaYbCl6", "space_group": "Fm-3m", "property": "Bader charges", "method": {"name": "r²SCAN+rVV10, with Bader's analysis of the density", "program": "our DFT code", "known_error": "In our tests on over 100 crystals, our DFT code's and VASP's mean charges of an element differed by 0.01 e in the median, and by about 0.3 e at most, in perchlorates, where our DFT code's match a calculation with all the electrons."}, "notes": ["A Bader charge is not an oxidation state: in a salt it's usually smaller, and in an alloy it also counts how the atoms share the space.", "Our own script averages the atoms' charges, and gives any maximum of the density on a bond between two like atoms of a non-metal or metalloid to those atoms.", "The values leave out spin–orbit coupling.", "The remaining notes are on the crystal's structure and ground state.", "Nearly all the compounds of Fr from which the hull is built are copies of like elements' compounds, so a missing competing phase is likelier than usual.", "r²SCAN binds trivalent Yb too weakly, by about 0.6 eV for each Yb atom beyond its usual error, and divalent YbCl₂ by 0.4, in our tests against measurement. It also puts Yb's filled 4f levels too high, which narrows the gap of a compound of divalent Yb or closes it.", "Beside the open 4f shell of trivalent Ce, Eu or Yb, the gap in r²SCAN+rVV10 usually opens at the 4f levels, and was 4 to 8 times too narrow in our tests on five oxides.", "r²SCAN+rVV10 can choose the wrong magnetic order, or give one to a crystal that really has none."], "caution": "The crystal's structure or ground state is in some doubt; see the notes after the results.", "structure": {"cell": {"a": 10.636}, "sites": [["Fr", "8c", 0.25, 0.25, 0.25], ["Na", "4a", 0, 0, 0], ["Yb", "4b", 0.5, 0.5, 0.5], ["Cl", "24e", 0.2568, 0, 0]], "relaxed_in": "r²SCAN+rVV10", "starting_structure": "a guess, made by putting other elements into another crystal's structure, with its cell estimated from like compounds, by learned potentials and a fit to DFT's volumes"}, "values": {"mean_charges_e": {"Fr": 0.89, "Na": 0.88, "Yb": 2.06, "Cl": -0.79}, "mean_basin_volumes_Å3": {"Fr": 41.4, "Na": 8.8, "Yb": 13.4, "Cl": 32.6}}, "ground_state": {"method": "r²SCAN+rVV10", "program": "our DFT code", "energy_above_hull_meV_per_atom": 0, "magnetic_order": "antiferromagnetic", "kind_of_order_is_decided_in_this_method": false}, "notes_on_the_results": {"notes": ["The remaining notes are on the crystal's structure and ground state.", "The magnetic order is undecided, since the lowest states are too close to rank with confidence. The spins lie 7.5 Å or more apart and hardly couple, so they would be paramagnetic at all but the lowest temperatures.", "A distortion to a lower symmetry strains the crystal by up to 0.5%, which is averaged out in the structure that is given."]}, "run_times": {"this_property": ["Our DFT code, r²SCAN+rVV10 single point with Bader charges (20 atoms, 64 k-points, spin-polarised): 35 s on 16 vCPUs (Intel Xeon)."]}}